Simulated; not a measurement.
{"formula": "Y3Pd2Al4", "space_group": "C2/m", "property": "relaxed structure and formation energy", "method": {"name": "r²SCAN", "program": "dft", "known_error": "On alloys and other crystals with few anions or none in our tests, it missed measured formation enthalpies by 0.05 eV per atom and volumes by 1.5% on average. Its competing phases and elements may have used any of our builds. Put on one zero, their energies agreed within 0.13 meV per atom in nine of ten, but about one magnetic run in fifty ended in another state."}, "notes": ["A learned potential took the relaxation's first steps, and DFT finished it. No distortion of lower symmetry was looked for, except any that an order of spins or orbitals brings, so the crystal may be unstable against one.", "The hull is built from a list of measured and predicted phases of these elements, in the same method. Most of those were relaxed by a learned potential and then loosely by DFT, which in a few left the potential's cell as it was.", "In our tests the cohesive energies of 22 transition metals missed by 0.4 eV per atom on average, and a compound carries its elements' errors in proportion.", "The states at the Fermi level are averaged over about 0.1 eV.", "A label such as Y1 counts that element's sites, in the structure's order.", "The formation energy is relative to hcp Y (ferromagnetic in r²SCAN, unlike the real metal; the moments lower that metal by about 40 meV per Y atom), fcc Pd (ferromagnetic in r²SCAN, unlike the real metal; the moments lower that metal by about 10 meV per Pd atom) and fcc Al.", "Our list of phases has no other structure of this formula, so none was compared."], "values": {"formation_energy_eV_per_atom": -0.747, "energy_above_hull_meV_per_atom": 65, "cohesive_energy_eV_per_atom": 4.63, "band_gap_eV": 0.0, "states_at_fermi_level_per_eV_per_atom": 0.36, "unenhanced_sommerfeld_coefficient_mJ_per_K2_per_mol_of_atoms": 0.85, "density_g_per_cm3": 5.22, "volume_Å3_per_atom": 20.75, "magnetic_order": "none", "dimensions_of_bonding": 3, "is_polar": false, "nearest_neighbours_Å": {"Pd–Al": 2.59, "Y–Al": 2.97, "Y–Pd": 2.99}, "neighbours": {"Y1": "8 Al (2 at 2.97, 2 at 3.15 and 4 at 3.24 Å), 4 Pd at 3.04 Å and 2 Y at 3.56 Å", "Y2": "4 Pd (1 at 2.99, 2 at 3.14 and 1 at 3.34 Å), 8 Al at 3.09 to 3.55 Å and 2 Y at 3.56 and 3.67 Å", "Pd": "3 Al (2 at 2.59 and 1 at 2.61 Å) and 6 Y at 2.99 to 3.34 Å", "Al1": "2 Pd at 2.59 Å, 2 Al at 2.65 and 2.99 Å and 6 Y at 2.97 to 3.25 Å", "Al2": "1 Pd at 2.61 Å, 3 Al (2 at 2.68 and 1 at 2.99 Å) and 6 Y at 3.11 to 3.55 Å"}, "lowest_mixture_of_other_formulas": [{"formula": "Y3PdAl5", "space_group": "P-62m", "share_of_atoms": 0.5, "formation_energy_eV_per_atom": -0.708, "structure_is_from": "Alexandria"}, {"formula": "YPdAl", "space_group": "Pnma", "share_of_atoms": 0.5, "formation_energy_eV_per_atom": -0.916, "structure_is_from": "the Materials Project"}], "energy_above_that_mixture_meV_per_atom": 65}, "structure": {"cell": {"a": 10.717, "b": 4.442, "c": 8.558, "beta": 113.56}, "sites": [["Y", "2a", 0, 0, 0], ["Y", "4i", 0.3188, 0, 0.3574], ["Pd", "4i", 0.4069, 0, 0.7362], ["Al", "4i", 0.0189, 0, 0.3563], ["Al", "4i", 0.2622, 0, 0.9193]], "relaxed_in": "r²SCAN", "before_relaxation": {"source": "a calculated one from the Alexandria database", "space_group": "C2/m", "cell": {"a": 10.728, "b": 4.478, "c": 8.573, "beta": 113.97}, "sites": [["Y", "2a", 0, 0, 0], ["Y", "4i", 0.319, 0, 0.3565], ["Pd", "4i", 0.4081, 0, 0.7372], ["Al", "4i", 0.0194, 0, 0.3572], ["Al", "4i", 0.2645, 0, 0.9223]]}}, "notes_on_the_results": {"notes": ["No lower state came from starting with parallel or opposed spins."]}, "run_times": {"relaxation_and_ground_state": ["The learned potential PET-MAD, first guess at the structure, which DFT may not use (9 atoms): 16 s on 4 vCPUs (AMD EPYC).", "r²SCAN single point, 4 runs (9 atoms): from 9 s (192 k-points, light settings) to 14 s (60 k-points, spin-polarised) on 4 vCPUs (AMD EPYC), summing to 42 s.", "r²SCAN single point, 9 runs: from 5 s (9 atoms, 192 k-points, spin-polarised, light settings) to 34 s (18 atoms, 96 k-points, spin-polarised, light settings) on 16 vCPUs (AMD EPYC), summing to 1.8 min.", "r²SCAN relaxation (9 atoms, 240 k-points, 6 steps): 14 s on 16 vCPUs (AMD EPYC).", "r²SCAN single point with band energies (9 atoms, 240 k-points, bands at 314 k-points): 9 s on 16 vCPUs (AMD EPYC).", "Together these used 39 vCPU-minutes."]}}